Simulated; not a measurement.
{"formula": "Na2ScF5", "space_group": "Cmcm", "property": "effective masses", "method": {"name": "r²SCAN without spin–orbit coupling or phonons, as the bare bands' conductivity masses, averaged over each edge's carriers at 300 K", "program": "The DFT code and BoltzTraP2 26.3.1"}, "notes": ["A carrier's mass is the harmonic mean over directions.", "The distance to the next band is the least at one k-point, among the states within 0.1 eV of the edge.", "Values are capped at 50 mₑ. A heavier mass is only rough, and the interpolation's noise can make it far too light.", "Coordinates of k are in the reciprocal axes of the conventional cell.", "The remaining notes are on the crystal's structure and ground state.", "The gap of a halide in r²SCAN is typically 25 to 35% too narrow, by our tests."], "caution": "Some of these results are doubtful; see the notes after them.", "structure": {"cell": {"a": 4.063, "b": 11.255, "c": 10.888}, "sites": [["Na", "8f", 0, 0.14, 0.0602], ["Sc", "4c", 0, 0.8297, 0.25], ["F", "4c", 0, 0.2989, 0.25], ["F", "8f", 0, 0.0457, 0.6234], ["F", "8f", 0, 0.2853, 0.6051]], "relaxed_in": "r²SCAN", "starting_structure": "a calculated one from the Alexandria database"}, "values": {"electron_mass_mₑ": 5.7, "electron_masses_by_direction_mₑ": {"along a": 1.9, "along c": "over 50", "along b": "over 50"}, "electron_density_of_states_mass_mₑ": 16, "effective_density_of_conduction_states_at_300_K_per_cm3": 1.5e+21, "conduction_bottom_at": "zone-boundary point k = (0, 1, 0)", "distance_to_the_next_conduction_band_eV": 0.0, "hole_mass_mₑ": 8.6, "hole_masses_by_direction_mₑ": {"along c": 5.0, "along b": 7.5, "along a": "over 50"}, "hole_density_of_states_mass_mₑ": 9.6, "effective_density_of_valence_states_at_300_K_per_cm3": 7.5e+20, "valence_top_at": "Γ", "distance_to_the_next_valence_band_eV": 0.0}, "ground_state": {"method": "r²SCAN", "program": "dft", "energy_above_hull_meV_per_atom": 29, "magnetic_order": "none"}, "notes_on_the_results": {"notes": ["The conduction band comes within 0.02 eV of its bottom at Γ too.", "Electrons, whose edge lies at the zone-boundary point k = (0, 1, 0): 1.92 mₑ along a, 230 along c and 250 along b, with a harmonic mean of 5.66. Their band comes within 0.02 eV of that edge at Γ, where the gap counts as direct. Their density-of-states mass, with all bands and valleys, is 15.6 mₑ. Two bands meet at the edge, to within 5 meV.", "Holes, whose edge lies at Γ: 5.03 mₑ along c, 7.52 along b and 57 along a, with a harmonic mean of 8.58. Their density-of-states mass, with all bands and valleys, is 9.61 mₑ. At the edge's own wavevector, the next band lies 0.18 eV lower. Among the states within 0.1 eV of the edge, that vertical distance falls to zero."], "on_the_method": {"known_error": "We have no test on bands as narrow as its electrons' and holes', whose masses depend strongly on the functional, and whose real carriers often hop as small polarons."}}, "run_times": {"this_property": ["r²SCAN single point with band energies, 5 runs (16 atoms, 48 k-points): from 7 s (bands at 54 k-points) to 29 s (bands at 221 k-points) on 16 vCPUs (Intel Xeon), summing to 97 s.", "r²SCAN single point with band energies (16 atoms, 48 k-points, bands at 1 k-point): 10 s on 4 vCPUs (Intel Xeon).", "BoltzTraP2, band interpolation and Boltzmann transport (16 atoms, 16 bands, 498 irreducible k-points): 8 s on 4 vCPUs (AMD EPYC).", "Together these used 27 vCPU-minutes."]}}